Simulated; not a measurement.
{"formula": "Ag2WO4", "space_group": "Fd-3m", "property": "relaxed structure and ground state", "method": {"name": "MS2", "program": "VASP 6.6.1", "in_general": "The crystal is relaxed with density functional theory in VASP, a plane-wave PAW code, using MS2, a meta-GGA functional, with spin. DFT starts from a learned potential's guess (PET-MAD or PET-OMat) where that lies near the starting structure, and from the starting structure too where the guess goes far. A few collinear magnetic orders are tried wherever a moment survives, and the relaxation keeps the starting symmetry unless such an order lowers it. All this is at 0 K, for perfectly ordered crystals, without zero-point energy, spin–orbit coupling, a Hubbard U or long-range dispersion forces. VASP gives the energies, forces and stresses, and our own optimiser moves the atoms and the cell, with the stress corrected for the finite cutoff. In our tests, runs on one structure settled in states up to 0.17 eV per atom apart, and volumes were up to 8% too small."}, "values": {"volume_Å3_per_atom": 14.53, "density_g_per_cm3": 7.57, "formation_energy_eV_per_atom": -1.169, "band_gap_eV": 1.69, "least_direct_gap_eV": 1.69, "magnetic_order": "none"}, "structure": {"origin_choice": 2, "cell": {"a": 9.335}, "sites": [["Ag", "16c", 0, 0, 0], ["W", "8b", 0.375, 0.375, 0.375], ["O", "32e", 0.2644, 0.2644, 0.2644]], "relaxed_in": "MS2", "starting_structure": "a calculated one from the Open Quantum Materials Database", "before_relaxation": {"space_group": "Fd-3m", "origin_choice": 2, "cell": {"a": 9.34}, "sites": [["Ag", "16c", 0, 0, 0], ["W", "8b", 0.375, 0.375, 0.375], ["O", "32e", 0.2635, 0.2635, 0.2635]]}}, "notes_on_the_results": {"notes": ["Relaxed Ag₂WO₄: space group Fd-3m, 14 atoms in the primitive cell, 14.53 Å³ per atom, 7.57 g/cm³", "Neighbours: Ag has 6 O at 2.48 Å [AgO₆ octahedron, angles 84 to 96°]. W has 4 O at 1.79 Å [WO₄ tetrahedron]. O has 1 W at 1.79 Å and 3 Ag at 2.48 Å. The shortest Ag–Ag distance is 3.30 Å and Ag–W 3.87 Å.", "Formation energy: −1.169 eV per atom, from fcc Ag (space group Fm-3m), bcc W (space group Im-3m) and O₂ molecules.", "Magnetism: no moments survive from a start with parallel spins.", "Band gap (MS2): 1.69 eV, direct, at Γ."]}, "run_times": {"this_calculation": ["The learned potential PET-MAD, first guess at the structure, which DFT may not use (14 atoms): 17 s on 4 vCPUs (AMD EPYC).", "VASP, MS2 single point, 2 runs (14 atoms): 3.8 min (5×5×5 k-mesh) and 5.5 min (3×3×3 k-mesh, spin-polarised, light settings) on 4 vCPUs.", "The learned potential PET-OMat, finite-difference Hessian to precondition DFT's relaxation (14 atoms): 11 s on 4 vCPUs (AMD EPYC).", "VASP, MS2 relaxation (14 atoms, 3×3×3 k-mesh, 3 steps): 7.4 min on 4 vCPUs (AMD EPYC).", "VASP, MS2 single point with band energies (14 atoms, 4×4×4 k-mesh, bands at 34 k-points): 11 min on 4 vCPUs (Intel Xeon).", "Together these used 1.9 vCPU-hours."]}}